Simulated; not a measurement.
{"formula": "La8PTe4S3", "space_group": "R-3m", "property": "relaxed structure and formation energy", "method": {"name": "r²SCAN+rVV10", "program": "dft"}, "notes": ["A learned potential took the relaxation's first steps, and DFT finished it. No distortion of lower symmetry was looked for, except any that an order of spins or orbitals brings, so the crystal may be unstable against one.", "The values with spin–orbit coupling rest on a further run, with no atom moved. All the others leave it out.", "The hull is built from a list of measured and predicted phases of these elements, in the same method. Most of those were relaxed by a learned potential and then loosely by DFT, which in a few left the potential's cell as it was.", "The states at the Fermi level are averaged over about 0.1 eV.", "A label such as La1 counts that element's sites, in the structure's order.", "The formation energy is relative to double hcp La, black P (measured enthalpies usually start from red P or else from white P, which lies higher), trigonal Te and orthorhombic S₈.", "Our list of phases has no other structure of this formula, so none was compared."], "values": {"formation_energy_eV_per_atom": -2.098, "energy_above_hull_meV_per_atom": 0, "cohesive_energy_eV_per_atom": 5.64, "band_gap_eV": 0.0, "states_at_fermi_level_per_eV_per_atom": 0.35, "unenhanced_sommerfeld_coefficient_mJ_per_K2_per_mol_of_atoms": 0.81, "density_g_per_cm3": 6.13, "volume_Å3_per_atom": 29.62, "magnetic_order": "none", "formation_energy_with_spin_orbit_eV_per_atom": -2.095, "band_gap_with_spin_orbit_eV": 0.0, "states_at_fermi_level_with_spin_orbit_per_eV_per_atom": 0.35, "dimensions_of_bonding": 3, "is_polar": false, "nearest_neighbours_Å": {"La–P": 2.93, "La–S": 2.94, "La–Te": 3.26}, "neighbours": {"La1": "3 S at 2.94 Å, 3 Te at 3.27 Å and 3 La at 3.99 Å [LaS₃Te₃ octahedron, angles 83 to 95°]", "La2": "1 P at 2.93 Å, 2 S at 2.95 Å, 3 Te (2 at 3.26 and 1 at 3.28 Å) and 3 La (2 at 3.98 and 1 at 3.99 Å) [LaPS₂Te₃ octahedron, angles 83 to 95°]", "P": "6 La at 2.93 Å", "Te1": "6 La at 3.28 Å", "Te2": "6 La (4 at 3.26 and 2 at 3.27 Å)", "S": "6 La (2 at 2.94 and 4 at 2.95 Å)"}, "lowest_mixture_of_other_formulas": [{"formula": "La6PTe5", "space_group": "C2/m", "share_of_atoms": 0.562, "formation_energy_eV_per_atom": -1.871, "structure_is_from": "Alexandria"}, {"formula": "LaS", "space_group": "Fm-3m", "share_of_atoms": 0.375, "formation_energy_eV_per_atom": -2.466, "structure_is_from": "the Materials Project"}, {"formula": "La2PTe", "space_group": "R-3m", "share_of_atoms": 0.062, "formation_energy_eV_per_atom": -1.913, "structure_is_from": "Alexandria"}], "energy_above_that_mixture_meV_per_atom": -2}, "structure": {"cell": {"a": 8.639, "c": 21.993}, "sites": [["La", "6c", 0, 0, 0.2628], ["La", "18h", 0.1657, 0.8343, 0.0707], ["P", "3a", 0, 0, 0], ["Te", "3b", 0, 0, 0.5], ["Te", "9d", 0.5, 0, 0.5], ["S", "9e", 0.5, 0, 0]], "relaxed_in": "r²SCAN+rVV10", "before_relaxation": {"source": "a calculated one from the Alexandria database", "space_group": "R-3m", "cell": {"a": 8.66, "c": 22.049}, "sites": [["La", "6c", 0, 0, 0.2628], ["La", "18h", 0.1657, 0.8343, 0.0706], ["P", "3a", 0, 0, 0], ["Te", "3b", 0, 0, 0.5], ["Te", "9d", 0.5, 0, 0.5], ["S", "9e", 0.5, 0, 0]]}}, "notes_on_the_results": {"notes": ["Through its 3 Te and 3 S, La1 shares edges with 12 La, and corners with 6 La (La–S/Te–La 180°). Through its 1 P, 3 Te and 2 S, La2 shares edges with 12 La, and corners with 6 La (La–P/S/Te–La 180°).", "No lower state came from starting with parallel spins."], "on_the_method": {"known_error": "On compounds with a large volume per atom in our tests, it missed measured formation enthalpies by 0.06 eV per atom and volumes by 1.7% on average. Its competing phases and elements may have used any of our builds. Put on one zero, their energies agreed within 0.13 meV per atom in nine of ten, but about one magnetic run in fifty ended in another state."}}, "run_times": {"relaxation_and_ground_state": ["The learned potential PET-MAD, first guess at the structure, which DFT may not use (16 atoms): 14 s on 4 vCPUs (AMD EPYC).", "r²SCAN+rVV10 single point, 2 runs (16 atoms): 17 s (4×4×4 k-mesh, light settings) and 28 s (25 k-points, spin-polarised) on 4 vCPUs (AMD EPYC).", "r²SCAN+rVV10 single point, 3 runs (16 atoms): from 10 s (4×4×4 k-mesh, spin-polarised, light settings) to 20 s (448 k-points) on 16 vCPUs (AMD EPYC), summing to 43 s.", "r²SCAN+rVV10 relaxation (16 atoms, 108 k-points, 4 steps): 15 s on 16 vCPUs (Intel Xeon).", "r²SCAN+rVV10 single point with band energies (16 atoms, 100 k-points, bands at 65 k-points): 22 s on 16 vCPUs (AMD EPYC).", "r²SCAN+rVV10 single point with density of states (16 atoms, 50 k-points, 400-point k-mesh for the density of states): 19 s on 16 vCPUs (AMD EPYC).", "r²SCAN+rVV10+SOC single point with density of states (16 atoms, 50 k-points, 400-point k-mesh for the density of states): 46 s on 16 vCPUs (AMD EPYC).", "Together these used 43 vCPU-minutes."]}}